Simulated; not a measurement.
{"formula": "MgMoN2", "space_group": "P6_3/mmc", "property": "point defect", "of": {"defect": "Tb on Mg's site"}, "method": {"name": "HSE06 supercell at one k-point, with the atoms held where r²SCAN left them after a search in PBEsol, and corrected for its size, with the 4f electrons of Tb held in the core, as many as Tb³⁺ has", "program": "VASP 6.6.1, with our DFT code for the band gap and the permittivities, and pydefect 0.10.1 for the correction", "known_error": "This sort of defect wasn't checked systematically, but donors' levels deeper than 0.1 eV were 0.3 eV from measured ones on average, and anion vacancies' 0.5 eV; any level at which the 4f shell of Tb gains or loses an electron is missing, and so is any charge that needs one."}, "notes": ["Charges from +1 to −1 were calculated, in a supercell of 96 atoms whose images lie 10.1 Å apart. There, at one mean-value k-point, away from Γ, VASP relaxed eight defect structures with PBEsol, and then, with r²SCAN, the best at each charge that the defect held. A relaxation stops, often at its first step in the second functional, once it is predicted to gain under 4 meV more in the first or 8 meV in the second, and that gain is counted. One that runs out of steps may have up to 50 meV left. The size correction (after Kumagai and Oba) uses a static permittivity of 11.0 to 17.3 by axis.", "The 4f electrons of Tb are held in the core, so any band edge, level or trapping that they would bring is left out.", "A DX centre isn't ruled out, since the search has missed that deep state of charge −1 in other such donors. Only the nearest neighbours are listed, so longer bonds may be left out.", "A shallow level's depth isn't the hybrid's own, since the model takes its mass and permittivity from the study in r²SCAN."], "caution": "Some of these results are doubtful; see the notes after them.", "structure": {"cell": {"a": 2.909, "c": 10.527}, "sites": [["Mg", "2a", 0, 0, 0], ["Mo", "2c", "1/3", "2/3", 0.25], ["N", "4f", "1/3", "2/3", 0.6275]], "relaxed_in": "r²SCAN", "starting_structure": "a measured one from the Crystallography Open Database"}, "values": {"host_band_gap_eV": 1.24, "stable_charges": [1, 0], "further_charges_may_be_stable": true, "transition_levels": [{"charges": "+1/0", "above_valence_band_eV": 1.2, "below_conduction_band_eV": 0.04, "kind": "shallow donor"}]}, "ground_state": {"method": "r²SCAN", "program": "our DFT code", "energy_above_hull_meV_per_atom": 0, "magnetic_order": "none"}, "notes_on_the_results": {"notes": ["VASP then ran HSE06 on two of the defect's structures and on the perfect cell, with the atoms held. Those are the states that were stable in r²SCAN or might become so, and the hybrid hasn't tested any other charge. The valence-band top is the perfect cell's highest level, moved by r²SCAN's step from its k-point to the true top, and the gap of 1.2 eV is HSE06's by our DFT code.", "As the Fermi level rises through the gap, the defect's charge goes from +1 to 0. (+1/0) is shallow: no deeper state of its electron was found, and a hydrogen-like model with a calculated band mass of 0.64 free-electron masses binds it by roughly 0.039 eV. No negative state was found to be stable in the gap.", "Counting from the valence-band top, the study from r²SCAN's energies, in the same gap, has (+1/0) shallow, about 0.039 eV from the conduction-band bottom by a hydrogen-like model.", "At a charge of +1, it has 6 N at 2.25 Å, where Mg had 6 N at 2.15 Å.", "In HSE06 some of the charge is in a band at a charge of 0, so that state is left out.", "These further numbers aren't settled. A state at a charge of 0 isn't counted, since some of the charge is in a band. If it is counted, then by HSE06's own states, at +1 and 0, (+1/0) lies 0.16 eV inside the conduction band. The energy of so spread an electron depends on the cell. At its one k-point, the perfect crystal's lowest empty level lies 0.45 eV above the conduction-band bottom, and the electron gains up to 0.14 eV by exchange with itself.", "The remaining notes are on the crystal's structure and ground state.", "At its size, the gap in r²SCAN is typically 20 to 40% too narrow, by our tests, and can be under half the real one."]}, "run_times": {"this_property": ["Our DFT code, r²SCAN single point (8 atoms, 192 k-points): 4 s on 4 vCPUs (AMD EPYC).", "Our DFT code, HSE06 single point with band energies (8 atoms, 243 k-points, bands at 1 k-point): 13 s on 16 vCPUs (AMD EPYC).", "Our DFT code, HSE06 single point (8 atoms, 243 k-points): 11 s on 16 vCPUs (AMD EPYC).", "Our DFT code, r²SCAN single point with band energies (8 atoms, 300 k-points, bands at 4 k-points): 5 s on 4 vCPUs (AMD EPYC).", "Our DFT code, r²SCAN DFPT Γ-point phonons, permittivity and Born charges with their ground state (8 atoms, 243 k-points, 243-point k-mesh for the density and further k-points of its own for the field's response): 12 s on 16 vCPUs (AMD EPYC).", "pydefect, finite-size charge corrections, 9 runs: 2 to 3 s each on 4 vCPUs, summing to 24 s.", "Its runs, timed or not, include those on the perfect crystal, and the semilocal search for the defect's structures."]}}